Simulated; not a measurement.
{"formula": "Sr5Mg19Ge12", "space_group": "P-62m", "property": "band gap", "method": {"name": "HSE06, without phonons or spin–orbit coupling", "program": "dft", "known_error": "In our tests HSE06 closed several narrow gaps, of up to 0.3 eV, and an optical one of 0.75 eV. A zero can also be false where the real crystal has a lower symmetry."}, "caution": "The crystal's structure or ground state is in some doubt; see the notes after the results.", "structure": {"cell": {"a": 14.591, "c": 4.401}, "sites": [["Sr", "2c", "1/3", "2/3", 0], ["Sr", "3g", 0.1856, 0, 0.5], ["Mg", "1a", 0, 0, 0], ["Mg", "3f", 0.5542, 0, 0], ["Mg", "3g", 0.7175, 0, 0.5], ["Mg", "6j", 0.1749, 0.7997, 0], ["Mg", "6k", 0.1243, 0.4817, 0.5], ["Ge", "3f", 0.3643, 0, 0], ["Ge", "3f", 0.8249, 0, 0], ["Ge", "6k", 0.1682, 0.6854, 0.5]], "relaxed_in": "r²SCAN", "starting_structure": "a calculated one from the Materials Project"}, "values": {"band_gap_eV": 0.0}, "ground_state": {"method": "r²SCAN", "program": "dft", "energy_above_hull_meV_per_atom": 1, "band_gap_eV": 0.0, "magnetic_order": "none"}, "notes_on_the_results": {"notes": ["The valence and conduction bands overlap, by at least 0.10 eV.", "The remaining notes are on the crystal's structure and ground state.", "The ground state's bands, in r²SCAN, touch or overlap only slightly, and that functional can close a real gap."]}, "run_times": {"this_property": ["HSE06 single point with band energies (36 atoms, 20 k-points, bands at 8 k-points): 3.8 min on 32 vCPUs (Intel Xeon)."]}}